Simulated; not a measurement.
{"formula": "NbRh3", "space_group": "Pm-3m", "property": "relaxed structure and ground state", "method": {"name": "PBEsol", "program": "VASP 6.6.1", "in_general": "The crystal is relaxed with density functional theory in VASP, a plane-wave PAW code, using PBEsol, a GGA functional, with spin. DFT starts from a learned potential's guess (PET-MAD or PET-OMat) where that lies near the starting structure, and from the starting structure too where the guess goes far. A few collinear magnetic orders are tried wherever a moment survives, and the relaxation keeps the starting symmetry unless such an order lowers it. All this is at 0 K, for perfectly ordered crystals, without zero-point energy, spin–orbit coupling, a Hubbard U or long-range dispersion forces. VASP gives the energies, forces and stresses, and our own optimiser moves the atoms and the cell, with the stress corrected for the finite cutoff."}, "structure": {"cell": {"a": 3.846}, "sites": [["Nb", "1a", 0, 0, 0], ["Rh", "3c", 0, 0.5, 0.5]], "relaxed_in": "PBEsol", "starting_structure": "a measured one from the Crystallography Open Database", "before_relaxation": {"space_group": "Pm-3m", "cell": {"a": 3.857}, "sites": [["Nb", "1a", 0, 0, 0], ["Rh", "3c", 0, 0.5, 0.5]]}}, "values": {"volume_Å3_per_atom": 14.22, "density_g_per_cm3": 11.72, "formation_energy_eV_per_atom": -0.546, "band_gap_eV": 0.0, "magnetic_order": "none"}, "measured": ["Measured at an unlisted temperature: a = 3.857 Å (Transactions of the Metallurgical Society of AIME 230, 1250, 1964; COD 1539040). The relaxed volume is 0.8% smaller."], "notes_on_the_results": {"notes": ["Relaxed NbRh₃: space group Pm-3m, 4 atoms in the primitive cell, 14.22 Å³ per atom, 11.72 g/cm³", "Neighbours: Nb has 12 Rh at 2.72 Å [cuboctahedron]. Rh has 4 Nb at 2.72 Å and 8 Rh at 2.72 Å [cuboctahedron]. The shortest Nb–Nb distance is 3.85 Å.", "Formation energy: −0.546 eV per atom, from bcc Nb (space group Im-3m) and fcc Rh (space group Fm-3m).", "Magnetism: no moments. No lower state came from starting with parallel spins.", "Band gap (PBEsol): none, so it is a metal. The density of states at the Fermi level, averaged over about 0.1 eV, is 0.52 per eV per atom."]}, "run_times": {"this_calculation": ["VASP, PBEsol single point, 3 runs (4 atoms, light settings): from 13 s (5×5×5 k-mesh, spin-polarised) to 30 s (500 k-points, spin-polarised) on 16 vCPUs (AMD EPYC), summing to 58 s.", "The learned potential PET-OMat, finite-difference Hessian to precondition DFT's relaxation, 2 runs (4 atoms): 7 to 9 s each on 4 vCPUs (AMD EPYC).", "VASP, PBEsol relaxation, 2 runs (4 atoms, 3 steps): 25 s (500 k-points) and 47 s (2,048 k-points) on 16 vCPUs (Intel Xeon).", "VASP, PBEsol single point with band energies (4 atoms, 686 k-points, bands at 85 k-points): 26 s on 16 vCPUs (AMD EPYC).", "Together these used 43 vCPU-minutes."]}}